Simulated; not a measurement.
{"step": "N2H4* → NH2NH* + H*", "covered_by": "PhEt*, 3 in the cell, or 1.8 a nm²", "abbreviations": {"PhEt": "ethylbenzene, C8H10"}, "face": "Ru(10-15)", "about": "Part of a network of reactions for the thermal atomic layer deposition of Ru on itself. The slab was cut from the crystal at rev-vdW-DF2's lattice (a = 2.711, c = 4.276 Å), and is 7.2 Å thick, with its lowest 50% of atoms held. It has narrow (0001) terraces, between steps of both close-packed sorts. In rev-vdW-DF2's tests of this slab with Cl, CO and an adatom, a finer k-mesh than the energies' moved an energy of adsorption by up to 0.01 eV (0.6%), a wider cell (where the site was the same) by 0.01 eV (0.6%), and more held layers by 0.13 eV (7.0%), where the percentages are of those energies' mean size.", "method": "Plane-wave PAW DFT in our DFT code. rev-vdW-DF2 made the structures and vibrations, from starts that learned potentials proposed, and r²SCAN+rVV10, optB88-vdW and RPBE are single points on those structures. optB88-vdW is close kin to rev-vdW-DF2, so their agreement shows little. RPBE has no dispersion, so it binds large fragments too weakly, to the slab and to each other. A star marks what is adsorbed. Energies are electronic, with no zero-point energy unless they say so. PET-MAD ran with D3 dispersion. The slab is Ru100, with its lowest 50 atoms held, in a cell of 1.69 nm² by 25 Å, with a dipole correction. Its k-mesh is 2×2 shifted for structures and 2×2 shifted for energies, which are extrapolated from a Gaussian smearing of 0.2 eV. Each energy had a search for lower electronic states. rev-vdW-DF2's also tested for a magnet, and the other methods have spin only where it found one. In a bond or a structure the slab's atoms are marked (s) and the layer's (l), and z is from the slab's highest atom under the layer alone. Atoms count as bonded within 1.22 times the sum of their covalent radii plus 0.1 Å, and hollows of different stacking aren't told apart. Wavenumbers are with the slab held still, so by the reduced mass the stretch of a bond to one of its atoms is too low, by up to about half where that atom is much the lighter. The layer is held still too, so the stretch of a heavy atom's bond to one of its light atoms can be several times too low. The layer's copies are spectators, and whatever the equation names is added to them. Every structure has that same count, which stay whole on the slab but are arranged anew, and its energy is taken against the layer alone, as its own search arranged it, which needn't be the lowest way. What is added can squeeze the spectators into the rest of a small cell, which can cost more than on a wide face at this coverage. Only a metal atom that is added, bare or in a complex, may bond to spectators, and not if one of its ligands is their like. Any other bond to one counts as another species, and so as another step. Whether such a layer would form, or last at a process's temperature, isn't tested here. Each reactant and product is at its lowest found, in a cell of its own with the whole layer.", "the_layer_alone_in_rev-vdW-DF2": {"copies_by_their_bonds": {"C to 1 Ru (×6)": 2, "C to 1 Ru (×5)": 1}}, "search": "The learned potential PET-MAD began 18 scans and 40 guesses with the bonds half made, tried tops in 64 further arrangements of the spectators, and refined the lowest. DFT tried 3 of its lowest paths, and a lower one may exist. Moves between sites, of the spectators too, are taken to be faster than the step.", "known_errors": ["Against 15 barriers of small molecules on Ru, Rh, Ir and NiAl, derived from measurements (three are those of functionals that match molecular beams, one of them RPBE), the mean absolute error was 0.41 eV (46% of the mean size) in rev-vdW-DF2, 0.50 (55%) in r²SCAN+rVV10, 0.35 (39%) in optB88-vdW and 0.16 (18%) in RPBE. On average rev-vdW-DF2 put the 7 from the gas 0.56 eV (77%) too low, the 5 splittings on the surface 0.29 eV (31%) too low and the 3 recombinations 0.28 eV (22%) too high. In rev-vdW-DF2, 29 differences between them of over 0.2 eV (0.87 on average) were 58% off, and 86% had the right sign. So rev-vdW-DF2 missed our pass mark (0.2 eV and 25%, with differences under 50% off and 85% right in sign). RPBE met it. Trends between faces are barely tested. No measured case had a halogen, a precursor or a large ligand, or was on Mo or a silicide.", "That check is of clean faces. Among spectators only two values were checked, water's binding among O on Ru and CO's barrier to burning among O on Rh (with 0.44 of a layer, against the measured 0.5), and the mean absolute error was 0.18 eV (20% of the mean size) in rev-vdW-DF2, 0.33 (37%) in r²SCAN+rVV10, 0.18 (21%) in optB88-vdW and 0.27 (30%) in RPBE. These are too few for a pass.", "A lower arrangement may exist. A fragment that is no step's reactant has seldom had such a start.", "Of 161 random states and tops on covered faces, a search twice as long from another seed found one lower by over 0.1 eV for 29 (18%), by 1.12 eV at most, and only a higher one for 25. It found one for 1 of the 2 that had none.", "In 14 random cases with no spin in the narrower cells, VASP's r²SCAN+rVV10 gave the saddles' heights over their two ends within 0.008 eV of this program's on average (1.0% of their mean size), and 0.04 eV at worst."], "outcome": "The top is a saddle that was converged on DFT's forces, with a negative curvature along its mode. DFT relaxations from its two sides gave the structures before and after it. Those could stop at 0.05 eV/Å, so either may be a shelf and no true minimum.", "top_above_the_reactants_eV": {"covered": {"rev-vdW-DF2": 0.62, "r²SCAN+rVV10": 0.71, "optB88-vdW": 0.7, "RPBE": 0.73, "range": "0.11 eV, 16% of their mean size (0.09 eV without RPBE)"}, "clean": {"rev-vdW-DF2": 0.68, "r²SCAN+rVV10": 0.74, "optB88-vdW": 0.71, "RPBE": 0.81}}, "top_above_the_free_molecule_eV": {"covered": {"rev-vdW-DF2": -0.81, "r²SCAN+rVV10": -0.84, "optB88-vdW": -0.72, "RPBE": 0.02, "range": "0.86 eV, 144% of their mean size (0.12 eV without RPBE)", "signs": "too near zero to tell"}, "clean": {"rev-vdW-DF2": -1.37, "r²SCAN+rVV10": -1.5, "optB88-vdW": -1.28, "RPBE": -0.39}}, "top_above_the_products_eV": {"covered": {"rev-vdW-DF2": 1.42, "r²SCAN+rVV10": 1.65, "optB88-vdW": 1.46, "RPBE": 1.11, "range": "0.54 eV, 38% of their mean size (0.23 eV without RPBE)"}, "clean": {"rev-vdW-DF2": 1.23, "r²SCAN+rVV10": 1.36, "optB88-vdW": 1.23, "RPBE": 1.21}}, "reaction_energy_eV": {"covered": {"rev-vdW-DF2": -0.8, "r²SCAN+rVV10": -0.94, "optB88-vdW": -0.76, "RPBE": -0.38, "range": "0.56 eV, 78% of their mean size (0.18 eV without RPBE)", "signs": "agree"}, "clean": {"rev-vdW-DF2": -0.56, "r²SCAN+rVV10": -0.62, "optB88-vdW": -0.52, "RPBE": -0.41}}, "rise_of_the_top_from_the_clean_face_eV": {"rev-vdW-DF2": 0.56, "r²SCAN+rVV10": 0.67, "optB88-vdW": 0.56, "RPBE": 0.41, "range": "0.26 eV, 47% of their mean size (0.11 eV without RPBE)", "signs": "agree"}, "rates": {"about": "By transition-state theory, at kT/h over the highest in free energy of the top and the two sides, with no tunnelling, diffusion or count of equivalent paths. Where two fragments meet, a constant is per site, and is to be multiplied by both coverages. The adsorbate's atoms vibrate harmonically on a rigid slab, with imaginary modes and those under 50 cm⁻¹ raised to that, which understates the entropy of what is loosely bound. They leave out the layer's own vibrations and the entropy of its arrangements.", "°C": [200, 300, 400], "forward": {"rev-vdW-DF2_zero_point_change_to_the_top_eV": -0.24, "rev-vdW-DF2_prefactor_over_the_top_at_300_°C_per_s": "1.1e+13", "log10_rate_constant_per_s": {"rev-vdW-DF2": [9.0, 9.7, 10.3], "r²SCAN+rVV10": [8.0, 8.9, 9.6], "optB88-vdW": [8.1, 9.0, 9.7], "RPBE": [7.8, 8.8, 9.5], "range": [1.2, 0.9, 0.8], "range_without_RPBE": [1.0, 0.8, 0.7]}}, "backward": {"rev-vdW-DF2_zero_point_change_to_the_top_eV": -0.09, "rev-vdW-DF2_prefactor_over_the_top_at_300_°C_per_s": "3.1e+13", "log10_rate_constant_per_s": {"rev-vdW-DF2": [-0.8, 1.8, 3.6], "r²SCAN+rVV10": [-3.2, -0.2, 1.9], "optB88-vdW": [-1.2, 1.4, 3.3], "RPBE": [2.5, 4.5, 5.9], "range": [5.7, 4.7, 4.0], "range_without_RPBE": [2.4, 2.0, 1.7]}}, "from_the_gas": {"about": "Of an ideal gas that is trapped at every collision, and then either leaves or takes this step, on 15 sites a nm². It assumes a free way to where the path begins, which may be a ready hole in the layer, so the real chance may be orders of magnitude lower.", "collisions_per_site_and_s_at_10_Pa": [14000.0, 13000.0, 12000.0], "log10_chance_per_collision_if_the_way_in_is_free": {"rev-vdW-DF2": [0.0, 0.0, 0.0], "r²SCAN+rVV10": [0.0, 0.0, 0.0], "optB88-vdW": [0.0, 0.0, 0.0], "RPBE": [-2.5, -2.6, -2.7], "range": [2.5, 2.6, 2.7], "range_without_RPBE": [0.0, 0.0, 0.0]}}}, "in_rev-vdW-DF2": {"apart": {"N2H4*": "N to 1 Ru (×2)", "H*": "H to 2 Ru", "NH2NH*": "N to 2 Ru; N to 1 Ru"}, "along_the_path": {"before": {"eV_against_the_top_on_the_structures_mesh": -0.52, "parting_N1–H2_Å": 1.05, "bonded": "N to 1 Ru (×2)"}, "top": {"eV_against_the_top_on_the_structures_mesh": 0.0, "parting_N1–H2_Å": 1.49, "bonded": "N to 1 Ru (×2); H to 1 Ru"}, "after": {"eV_against_the_top_on_the_structures_mesh": -1.0, "parting_N1–H2_Å": 3.02, "bonded": "N to 1 Ru (×2); H to 3 Ru"}}, "at_the_top": {"bonds_to_the_slab_Å": {"N1–Ru(s)": [2.08], "H2–Ru(s)": [1.88], "N4–Ru(s)": [2.17]}, "own_bonds_Å": {"N1–H3": 1.03, "N1–N4": 1.44, "N4–H5": 1.03, "N4–H6": 1.03}, "bader_charge_e": -0.2, "bader_charges_e": {"N1": -0.68, "H2": 0.09, "H3": 0.34, "N4": -0.7, "H5": 0.37, "H6": 0.38}, "work_function_eV": {"the_layer_alone": 3.6, "with_it": 3.36}, "wavenumbers_cm-1": "1178i 86 139 191 366 426 449 538 819 872 927 1023 1191 1286 1532 3199 3302 3360", "to_the_nearest_spectators_Å": ["H3–H(l) 2.16", "H5–H(l) 2.53", "N1–H(l) 3.16"], "structure_Å": "N1 0.00 0.00 1.31; H2 -0.83 -0.47 0.17; H3 -0.14 -0.63 2.11; N4 -0.54 1.31 1.54; H5 -1.57 1.31 1.52; H6 -0.20 1.72 2.42; Ru(s) 1.46 0.04 -0.18; Ru(s) -0.51 -1.10 -1.57; Ru(s) 0.22 2.39 -0.18; H(l) -0.56 -2.62 1.39; H(l) -4.01 1.77 1.99; H(l) 2.75 -1.23 2.26"}}, "notes": ["Some of the clean face's values are from a cell of another width."], "doubts": ["The barrier to getting through the layer from the gas has no estimate here, and may be what limits this step."], "run_times": ["a search for a fragment's layers with the learned potential PET-MAD (190 atoms): 4,506 s on 16 vCPUs (AMD EPYC).", "anneals by molecular dynamics, and relaxations with a learned potential, and not DFT (154 atoms): 36 s on one shared H100.", "relaxations with a learned potential, and not DFT (154 atoms): 2 s on one shared H100.", "rev-vdW-DF2 relaxation of a slab in our DFT code, 4 runs (154 atoms): 622 to 1,296 s each on 16 vCPUs (AMD EPYC).", "rev-vdW-DF2 single point on a slab in our DFT code, with a search for lower electronic states, 4 runs (154 to 160 atoms): 62 to 994 s each on 16 vCPUs (AMD EPYC).", "a search for a fragment's poses with the learned potential PET-MAD (106 atoms): 258 s on 16 vCPUs (AMD EPYC).", "a search for a step's saddles with the learned potential PET-MAD, 2 runs (106 to 160 atoms): 993 to 2,597 s each on 16 vCPUs (Intel Xeon).", "a search for a fragment's poses among spectators with the learned potential PET-MAD (160 atoms): 846 s on 16 vCPUs (Intel Xeon).", "rev-vdW-DF2 search for a saddle and its ends in our DFT code, with the learned potential PET-MAD choosing the steps (160 atoms): 3,627 s on 16 vCPUs (Intel Xeon).", "r²SCAN+rVV10 single point on a slab in our DFT code, with a search for lower electronic states, 2 runs (154 to 160 atoms): 287 to 461 s each on 16 vCPUs (AMD EPYC).", "optB88-vdW single point on a slab in our DFT code, with a search for lower electronic states, 2 runs (154 to 160 atoms): 77 to 121 s each on 16 vCPUs (AMD EPYC).", "RPBE single point on a slab in our DFT code, with a search for lower electronic states, 2 runs (154 to 160 atoms): 97 to 196 s each on 16 vCPUs (AMD EPYC, Intel Xeon).", "rev-vdW-DF2 force constants of an adsorbate by finite differences in our DFT code (160 atoms): 3,593 s on 16 vCPUs (Intel Xeon)."]}